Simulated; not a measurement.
{"formula": "Gd5O4(SeO3)2Cl3", "space_group": "C2/m", "property": "refractive index and optical absorption", "method": {"name": "r²SCAN by independent particles, moved to HSE06's gap, without excitons, local fields, phonons or spin–orbit coupling", "program": "dft", "known_error": "We have no test on magnets, and in our tests on 54 other crystals with direct gaps over 1.2 eV, it missed the refractive index measured below the gap by 3% on average."}, "notes": ["The remaining notes are on the crystal's structure and ground state.", "The gap in r²SCAN is typically 20 to 30% too narrow, by our tests.", "r²SCAN can choose the wrong magnetic order, or give one to a crystal that really has none."], "caution": "The crystal's structure or ground state is in some doubt; see the notes after the results.", "values": {"refractive_index_at_long_wavelengths": 1.9, "electronic_permittivity": 3.62, "refractive_index_at_589_nm": 1.93, "refractive_index_at_589_nm_by_polarisation": {"at 26° from c": 1.88, "along b": 1.94, "at 27° from a": 1.98}, "birefringence_at_long_wavelengths": 0.097, "birefringence_at_589_nm": 0.103, "abbe_number": 43, "onset_of_direct_absorption_at_1_per_μm_eV": 5.77, "onset_above_band_gap_eV": 0.43, "onset_of_direct_absorption_at_10_per_μm_eV": 6.13, "direct_absorption_at_589_nm_per_μm": 0, "efficiency_of_an_ideal_solar_cell_0.5_μm_thick_by_direct_absorption_percent": 0.0}, "structure": {"cell": {"a": 12.347, "b": 5.493, "c": 9.874, "beta": 89.63}, "sites": [["Gd", "2a", 0, 0, 0], ["Gd", "4i", 0.288, 0, 0.1053], ["Gd", "4i", 0.3995, 0, 0.763], ["Se", "4i", 0.0911, 0, 0.6848], ["Cl", "2d", 0, 0.5, 0.5], ["Cl", "4i", 0.1646, 0, 0.3514], ["O", "4i", 0.2228, 0, 0.7188], ["O", "8j", 0.0548, 0.2364, 0.7938], ["O", "8j", 0.1445, 0.2545, 0.0593]], "relaxed_in": "r²SCAN", "starting_structure": "a calculated one from the Open Quantum Materials Database"}, "ground_state": {"method": "r²SCAN", "program": "dft", "energy_above_hull_meV_per_atom": 0, "magnetic_order": "antiferromagnetic", "kind_of_order_is_decided_in_this_method": false}, "notes_on_the_results": {"notes": ["Every transition is moved up by 1.37 eV, which makes the least direct gap 5.41 eV, as in HSE06. The band gap in HSE06 is 5.35 eV, and without phonons nothing is absorbed between the two.", "The transition across r²SCAN's least direct gap is weak: its Kane energy 2|p|²/m is 0.04 eV, as a mean over polarisations. The first transition at that point whose mean Kane energy is 1 eV or more lies 1.05 eV higher.", "Direct absorption that is under 1 per μm, but can still matter in a thick piece, begins at the least direct gap of 5.41 eV.", "Some polarisation reaches 1 per μm at 5.58 eV, and at 5.86 eV all of them do, a spread of 0.28 eV. The first polarisation lies along b and the last at 24° from a, 90° apart. In between, the strongest absorption falls back to 1.1 per μm, at 5.72 eV.", "Up to 12 eV, the mean ε₂, smoothed by 0.1 eV, has a peak of 5.2 at 9.8 eV.", "In a magnet one shift for all transitions is crude, and those within an ion's own shell, which colour many such crystals, are missing. Local fields, which are strong in a molecule or a molecular ion, would lower the index most along its bonds, and can halve the birefringence. r²SCAN misplaces the f levels of Gd, so the transitions from or to them are unreliable.", "The onsets share the error of HSE06's gap. In our tests on crystals other than halides to which it gave 4 to 6 eV, HSE06 missed 14 measured band gaps by 0.4 eV on average, nearly always too narrow, and 28 edges of absorption by as much, either way.", "The remaining notes are on the crystal's structure and ground state.", "The magnetic order is undecided, since the lowest states are too close to rank with confidence."]}, "run_times": {"this_property": ["HSE06 single point with band energies (40 atoms, 12 k-points, bands at 4 k-points, spin-polarised): 90 s on 32 vCPUs (Intel Xeon).", "r²SCAN single point with independent-particle optics (40 atoms, 60 k-points, 15-point k-mesh for the optics, 458 bands, k·p interpolation between the k-points, spin-polarised): 6.0 min on 16 vCPUs (Intel Xeon).", "r²SCAN single point with independent-particle optics (40 atoms, 60 k-points, 1 k-point for the optics, 194 empty bands, spin-polarised): 2.5 min on 16 vCPUs (Intel Xeon).", "Together these used 3.1 vCPU-hours."]}}